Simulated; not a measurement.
{"formula": "Li11Nb12O36", "space_group": "P1", "property": "electric field gradients and quadrupole couplings", "method": {"name": "r²SCAN", "program": "dft", "known_error": "In our tests on 74 crystals, none a known magnet or with a U, 83 quadrupole couplings lay typically 10% from the measured ones, but small ones can be far off, and in four salts with nearly degenerate d orbitals Fe's Mössbauer splittings were mostly 1.6 to 3 times too large."}, "notes": ["The gradients are for atoms at rest. Vzz is the tensor's principal value of largest size. A coupling is the size of eQVzz/h, for the isotope's tabulated quadrupole moment Q (Stone, IAEA, INDC(NDS)-0833, 2021). A site's number counts its element's sites in the structure's order.", "The gradients are those of the magnetic state, whose order, uneven filling of the orbitals or slight distortion can give a site a gradient or an asymmetry that the structure's symmetry forbids. Where it makes a site's atoms differ, the largest is given. An NQR line leaves out the hyperfine field of that order, which would split it.", "The remaining notes are on the crystal's structure and ground state.", "Where the moments lie on non-metals, the gap in r²SCAN can be far narrower than a hybrid functional's.", "r²SCAN can choose the wrong magnetic order, or give one to a crystal that really has none."], "caution": "Some of these results are doubtful; see the notes after them.", "structure": {"cell": {"a": 5.169, "b": 5.494, "c": 25.488, "alpha": 86.64, "beta": 90.07, "gamma": 62.09}, "sites": [["Li", "1a", 0, 0, 0], ["Li", "1a", -0.0077, 0.005, 0.5006], ["Li", "1a", -0.0035, 1.002, 0.7509], ["Li", "1a", 0.1273, 0.7815, 0.2389], ["Li", "1a", 0.3279, 0.3345, 0.8339], ["Li", "1a", 0.3283, 0.3373, 0.5845], ["Li", "1a", 0.3366, 0.3385, 0.0834], ["Li", "1a", 0.3289, 0.3378, 0.3347], ["Li", "1a", 0.6601, 0.6698, 0.6676], ["Li", "1a", 0.6654, 0.667, 0.9177], ["Li", "1a", 0.6614, 0.6739, 0.4191], ["Nb", "1a", 0.0679, 0.9153, 0.1189], ["Nb", "1a", 0.0391, 0.9147, 0.8707], ["Nb", "1a", 0.0379, 0.9179, 0.6211], ["Nb", "1a", 0.0353, 0.9205, 0.3705], ["Nb", "1a", 0.3695, 0.2504, 0.7042], ["Nb", "1a", 0.3803, 0.247, 0.9535], ["Nb", "1a", 0.3698, 0.2531, 0.4547], ["Nb", "1a", 0.441, 0.2099, 0.2034], ["Nb", "1a", 0.7114, 0.5777, 0.2905], ["Nb", "1a", 0.7245, 0.5789, 0.0382], ["Nb", "1a", 0.7064, 0.5826, 0.7875], ["Nb", "1a", 0.7011, 0.5855, 0.5378], ["O", "1a", 0.1038, 0.5398, 0.4077], ["O", "1a", 0.1074, 0.5306, 0.9065], ["O", "1a", 0.1478, 0.3149, 0.0137], ["O", "1a", 0.1419, 0.3235, 0.5143], ["O", "1a", 0.1962, -0.0075, 0.4305], ["O", "1a", 0.1977, -0.0152, 0.9304], ["O", "1a", 0.2908, 0.0797, 0.1381], ["O", "1a", 0.2815, 0.0712, 0.6385], ["O", "1a", 0.3061, 0.74, 0.5552], ["O", "1a", 0.321, 0.7363, 0.0573], ["O", "1a", 0.3262, 0.5366, 0.1617], ["O", "1a", 0.3548, 0.5339, 0.6568], ["O", "1a", 0.4491, 0.8699, 0.2427], ["O", "1a", 0.4384, 0.866, 0.7401], ["O", "1a", 0.4804, 0.6593, 0.3495], ["O", "1a", 0.4769, 0.6535, 0.8472], ["O", "1a", 0.5302, 0.3202, 0.7639], ["O", "1a", 0.5159, 0.3462, 0.2652], ["O", "1a", 0.6152, 0.405, 0.4723], ["O", "1a", 0.6174, 0.4018, 0.9716], ["O", "1a", 0.6419, 0.0695, 0.888], ["O", "1a", 0.6421, 0.0775, 0.3884], ["O", "1a", 0.6928, 0.8642, 0.9889], ["O", "1a", 0.6875, 0.8683, 0.4902], ["O", "1a", 0.7774, 0.2013, 0.0748], ["O", "1a", 0.77, 0.2019, 0.5738], ["O", "1a", 0.8089, -0.0117, 0.6807], ["O", "1a", 0.8373, -0.0064, 0.1827], ["O", "1a", 0.8624, 0.6556, 0.5975], ["O", "1a", 0.8828, 0.6614, 0.0935], ["O", "1a", 0.9568, 0.7378, 0.3061], ["O", "1a", 0.9496, 0.7358, 0.8049], ["O", "1a", 0.9743, 0.4039, 0.7217], ["O", "1a", 1.0038, 0.3891, 0.2272], ["O", "1a", 1.0271, 0.2096, 0.3246], ["O", "1a", 1.023, 0.1985, 0.8232]], "relaxed_in": "r²SCAN", "starting_structure": "a calculated one from the Materials Project"}, "values": {"sites": {"Li1": {"Vzz_1e21_V_per_m2": 0.063, "asymmetry": 0.49, "isotope": "7Li", "quadrupole_coupling_size_MHz": 0.061, "highest_NQR_line_MHz": 0.031}, "Li2": {"Vzz_1e21_V_per_m2": 0.06, "asymmetry": 0.09, "isotope": "7Li", "quadrupole_coupling_size_MHz": 0.058, "highest_NQR_line_MHz": 0.029}, "Li3": {"Vzz_1e21_V_per_m2": 0.059, "asymmetry": 0.15, "isotope": "7Li", "quadrupole_coupling_size_MHz": 0.057, "highest_NQR_line_MHz": 0.028}, "Li4": {"Vzz_1e21_V_per_m2": 0.16, "asymmetry": 0.3, "isotope": "7Li", "quadrupole_coupling_size_MHz": 0.155, "highest_NQR_line_MHz": 0.079}, "Li5": {"Vzz_1e21_V_per_m2": 0.06, "asymmetry": 0.01, "isotope": "7Li", "quadrupole_coupling_size_MHz": 0.058, "highest_NQR_line_MHz": 0.029}, "Li6": {"Vzz_1e21_V_per_m2": 0.059, "asymmetry": 0.15, "isotope": "7Li", "quadrupole_coupling_size_MHz": 0.057, "highest_NQR_line_MHz": 0.029}, "Li7": {"Vzz_1e21_V_per_m2": 0.064, "asymmetry": 0.49, "isotope": "7Li", "quadrupole_coupling_size_MHz": 0.062, "highest_NQR_line_MHz": 0.032}, "Li8": {"Vzz_1e21_V_per_m2": 0.073, "asymmetry": 0.2, "isotope": "7Li", "quadrupole_coupling_size_MHz": 0.07, "highest_NQR_line_MHz": 0.035}, "Li9": {"Vzz_1e21_V_per_m2": 0.059, "asymmetry": 0.06, "isotope": "7Li", "quadrupole_coupling_size_MHz": 0.057, "highest_NQR_line_MHz": 0.029}, "Li10": {"Vzz_1e21_V_per_m2": 0.059, "asymmetry": 0.25, "isotope": "7Li", "quadrupole_coupling_size_MHz": 0.057, "highest_NQR_line_MHz": 0.029}, "Li11": {"Vzz_1e21_V_per_m2": 0.061, "asymmetry": 0.25, "isotope": "7Li", "quadrupole_coupling_size_MHz": 0.059, "highest_NQR_line_MHz": 0.03}, "Nb1": {"Vzz_1e21_V_per_m2": -2.45, "asymmetry": 0.64, "Vzz_axis": "at 42° to its shortest bond (to O)", "isotope": "93Nb", "quadrupole_coupling_size_MHz": 19.0, "highest_NQR_line_MHz": 3.05}, "Nb2": {"Vzz_1e21_V_per_m2": 3.41, "asymmetry": 0.25, "Vzz_axis": "at 63° to its shortest bond (to O)", "isotope": "93Nb", "quadrupole_coupling_size_MHz": 26.4, "highest_NQR_line_MHz": 4.37}, "Nb3": {"Vzz_1e21_V_per_m2": 3.38, "asymmetry": 0.14, "Vzz_axis": "at 59° to its shortest bond (to O)", "isotope": "93Nb", "quadrupole_coupling_size_MHz": 26.2, "highest_NQR_line_MHz": 4.36}, "Nb4": {"Vzz_1e21_V_per_m2": 2.89, "asymmetry": 0.61, "Vzz_axis": "at 53° to its shortest bond (to O)", "isotope": "93Nb", "quadrupole_coupling_size_MHz": 22.4, "highest_NQR_line_MHz": 3.61}, "Nb5": {"Vzz_1e21_V_per_m2": 3.46, "asymmetry": 0.05, "Vzz_axis": "at 55° to its shortest bond (to O)", "isotope": "93Nb", "quadrupole_coupling_size_MHz": 26.8, "highest_NQR_line_MHz": 4.47}, "Nb6": {"Vzz_1e21_V_per_m2": 3.43, "asymmetry": 0.48, "Vzz_axis": "at 57° to its shortest bond (to O)", "isotope": "93Nb", "quadrupole_coupling_size_MHz": 26.6, "highest_NQR_line_MHz": 4.35}, "Nb7": {"Vzz_1e21_V_per_m2": 3.33, "asymmetry": 0.22, "Vzz_axis": "at 51° to its shortest bond (to O)", "isotope": "93Nb", "quadrupole_coupling_size_MHz": 25.8, "highest_NQR_line_MHz": 4.28}, "Nb8": {"Vzz_1e21_V_per_m2": -6.7, "asymmetry": 0.75, "Vzz_axis": "at 20° to its shortest bond (to O)", "isotope": "93Nb", "quadrupole_coupling_size_MHz": 51.9, "highest_NQR_line_MHz": 8.24}, "Nb9": {"Vzz_1e21_V_per_m2": 3.86, "asymmetry": 0.51, "Vzz_axis": "at 39° to its shortest bond (to O)", "isotope": "93Nb", "quadrupole_coupling_size_MHz": 29.9, "highest_NQR_line_MHz": 4.87}, "Nb10": {"Vzz_1e21_V_per_m2": 3.15, "asymmetry": 0.4, "Vzz_axis": "at 68° to its shortest bond (to O)", "isotope": "93Nb", "quadrupole_coupling_size_MHz": 24.4, "highest_NQR_line_MHz": 4.01}, "Nb11": {"Vzz_1e21_V_per_m2": 3.39, "asymmetry": 0.17, "Vzz_axis": "at 59° to its shortest bond (to O)", "isotope": "93Nb", "quadrupole_coupling_size_MHz": 26.2, "highest_NQR_line_MHz": 4.36}, "Nb12": {"Vzz_1e21_V_per_m2": 3.53, "asymmetry": 0.09, "Vzz_axis": "at 53° to its shortest bond (to O)", "isotope": "93Nb", "quadrupole_coupling_size_MHz": 27.3, "highest_NQR_line_MHz": 4.54}, "O1": {"Vzz_1e21_V_per_m2": 2.22, "asymmetry": 0.88, "isotope": "17O", "quadrupole_coupling_size_MHz": 1.37, "highest_NQR_line_MHz": 0.371}, "O2": {"Vzz_1e21_V_per_m2": -2.2, "asymmetry": 0.9, "isotope": "17O", "quadrupole_coupling_size_MHz": 1.36, "highest_NQR_line_MHz": 0.365}, "O3": {"Vzz_1e21_V_per_m2": 2.22, "asymmetry": 0.55, "isotope": "17O", "quadrupole_coupling_size_MHz": 1.38, "highest_NQR_line_MHz": 0.393}, "O4": {"Vzz_1e21_V_per_m2": 1.9, "asymmetry": 0.93, "isotope": "17O", "quadrupole_coupling_size_MHz": 1.18, "highest_NQR_line_MHz": 0.315}, "O5": {"Vzz_1e21_V_per_m2": 2.17, "asymmetry": 0.78, "isotope": "17O", "quadrupole_coupling_size_MHz": 1.34, "highest_NQR_line_MHz": 0.368}, "O6": {"Vzz_1e21_V_per_m2": -1.91, "asymmetry": 0.91, "isotope": "17O", "quadrupole_coupling_size_MHz": 1.18, "highest_NQR_line_MHz": 0.318}, "O7": {"Vzz_1e21_V_per_m2": 1.92, "asymmetry": 0.33, "isotope": "17O", "quadrupole_coupling_size_MHz": 1.19, "highest_NQR_line_MHz": 0.35}, "O8": {"Vzz_1e21_V_per_m2": 2.02, "asymmetry": 0.91, "isotope": "17O", "quadrupole_coupling_size_MHz": 1.25, "highest_NQR_line_MHz": 0.336}, "O9": {"Vzz_1e21_V_per_m2": 1.92, "asymmetry": 0.95, "isotope": "17O", "quadrupole_coupling_size_MHz": 1.19, "highest_NQR_line_MHz": 0.317}, "O10": {"Vzz_1e21_V_per_m2": -2.61, "asymmetry": 0.61, "isotope": "17O", "quadrupole_coupling_size_MHz": 1.61, "highest_NQR_line_MHz": 0.455}, "O11": {"Vzz_1e21_V_per_m2": 2.21, "asymmetry": 0.89, "isotope": "17O", "quadrupole_coupling_size_MHz": 1.37, "highest_NQR_line_MHz": 0.369}, "O12": {"Vzz_1e21_V_per_m2": 2.16, "asymmetry": 0.86, "isotope": "17O", "quadrupole_coupling_size_MHz": 1.34, "highest_NQR_line_MHz": 0.362}, "O13": {"Vzz_1e21_V_per_m2": 2.58, "asymmetry": 0.78, "isotope": "17O", "quadrupole_coupling_size_MHz": 1.59, "highest_NQR_line_MHz": 0.437}, "O14": {"Vzz_1e21_V_per_m2": 2.14, "asymmetry": 0.89, "isotope": "17O", "quadrupole_coupling_size_MHz": 1.33, "highest_NQR_line_MHz": 0.357}, "O15": {"Vzz_1e21_V_per_m2": -1.75, "asymmetry": 0.99, "isotope": "17O", "quadrupole_coupling_size_MHz": 1.08, "highest_NQR_line_MHz": 0.288}, "O16": {"Vzz_1e21_V_per_m2": 1.97, "asymmetry": 0.91, "isotope": "17O", "quadrupole_coupling_size_MHz": 1.22, "highest_NQR_line_MHz": 0.327}, "O17": {"Vzz_1e21_V_per_m2": 1.97, "asymmetry": 0.95, "isotope": "17O", "quadrupole_coupling_size_MHz": 1.22, "highest_NQR_line_MHz": 0.325}, "O18": {"Vzz_1e21_V_per_m2": 2.07, "asymmetry": 0.1, "isotope": "17O", "quadrupole_coupling_size_MHz": 1.28, "highest_NQR_line_MHz": 0.384}, "O19": {"Vzz_1e21_V_per_m2": 2.09, "asymmetry": 0.88, "isotope": "17O", "quadrupole_coupling_size_MHz": 1.29, "highest_NQR_line_MHz": 0.349}, "O20": {"Vzz_1e21_V_per_m2": -1.57, "asymmetry": 0.99, "isotope": "17O", "quadrupole_coupling_size_MHz": 0.974, "highest_NQR_line_MHz": 0.258}, "O21": {"Vzz_1e21_V_per_m2": 2.11, "asymmetry": 0.83, "isotope": "17O", "quadrupole_coupling_size_MHz": 1.31, "highest_NQR_line_MHz": 0.355}, "O22": {"Vzz_1e21_V_per_m2": -1.9, "asymmetry": 0.84, "isotope": "17O", "quadrupole_coupling_size_MHz": 1.18, "highest_NQR_line_MHz": 0.32}, "O23": {"Vzz_1e21_V_per_m2": 2.28, "asymmetry": 0.37, "isotope": "17O", "quadrupole_coupling_size_MHz": 1.41, "highest_NQR_line_MHz": 0.413}, "O24": {"Vzz_1e21_V_per_m2": 2.19, "asymmetry": 0.82, "isotope": "17O", "quadrupole_coupling_size_MHz": 1.35, "highest_NQR_line_MHz": 0.369}, "O25": {"Vzz_1e21_V_per_m2": -2.72, "asymmetry": 0.53, "isotope": "17O", "quadrupole_coupling_size_MHz": 1.68, "highest_NQR_line_MHz": 0.482}, "O26": {"Vzz_1e21_V_per_m2": 2.14, "asymmetry": 0.89, "isotope": "17O", "quadrupole_coupling_size_MHz": 1.32, "highest_NQR_line_MHz": 0.357}, "O27": {"Vzz_1e21_V_per_m2": 1.94, "asymmetry": 0.94, "isotope": "17O", "quadrupole_coupling_size_MHz": 1.2, "highest_NQR_line_MHz": 0.321}, "O28": {"Vzz_1e21_V_per_m2": 1.78, "asymmetry": 0.9, "isotope": "17O", "quadrupole_coupling_size_MHz": 1.1, "highest_NQR_line_MHz": 0.296}, "O29": {"Vzz_1e21_V_per_m2": 1.99, "asymmetry": 0.93, "isotope": "17O", "quadrupole_coupling_size_MHz": 1.23, "highest_NQR_line_MHz": 0.33}, "O30": {"Vzz_1e21_V_per_m2": -1.93, "asymmetry": 0.48, "isotope": "17O", "quadrupole_coupling_size_MHz": 1.2, "highest_NQR_line_MHz": 0.344}, "O31": {"Vzz_1e21_V_per_m2": 2.27, "asymmetry": 0.6, "isotope": "17O", "quadrupole_coupling_size_MHz": 1.4, "highest_NQR_line_MHz": 0.396}, "O32": {"Vzz_1e21_V_per_m2": 1.96, "asymmetry": 0.93, "isotope": "17O", "quadrupole_coupling_size_MHz": 1.22, "highest_NQR_line_MHz": 0.325}, "O33": {"Vzz_1e21_V_per_m2": 1.97, "asymmetry": 0.92, "isotope": "17O", "quadrupole_coupling_size_MHz": 1.22, "highest_NQR_line_MHz": 0.327}, "O34": {"Vzz_1e21_V_per_m2": 21.8, "asymmetry": 0.36, "isotope": "17O", "quadrupole_coupling_size_MHz": 13.5, "highest_NQR_line_MHz": 3.95}, "O35": {"Vzz_1e21_V_per_m2": 1.96, "asymmetry": 0.5, "isotope": "17O", "quadrupole_coupling_size_MHz": 1.21, "highest_NQR_line_MHz": 0.348}, "O36": {"Vzz_1e21_V_per_m2": 2.19, "asymmetry": 0.8, "isotope": "17O", "quadrupole_coupling_size_MHz": 1.35, "highest_NQR_line_MHz": 0.37}}}, "ground_state": {"method": "r²SCAN", "program": "dft", "energy_above_hull_meV_per_atom": 29, "magnetic_order": "ferromagnetic", "kind_of_order_is_decided_in_this_method": false}, "notes_on_the_results": {"notes": ["By Löwdin's projections, Nb12's d orbitals hold 3.04 electrons, and dxy + dx²−y² − (dxz + dyz)/2 − dz² is +0.03, with z along the axis of Vzz; Nb8's d orbitals hold 3.01 electrons, and dxy + dx²−y² − (dxz + dyz)/2 − dz² is −0.07, with z along the axis of Vzz; Nb9's d orbitals hold 3.04 electrons, and dxy + dx²−y² − (dxz + dyz)/2 − dz² is +0.02, with z along the axis of Vzz. These counts move charge from anions to cations, so they compare only between sites with like neighbours, and to about 0.03 electron. A positive imbalance makes Vzz more positive, but uneven p orbitals, which aren't counted, often outweigh it.", "Where the asymmetry is near 1, Vzz's sign and axis say little.", "The remaining notes are on the crystal's structure and ground state.", "The crystal's relaxation moved far from the starting structure.", "The magnetic order is undecided, since the lowest states are too close to rank with confidence."]}, "run_times": {"this_property": ["r²SCAN single point with electric field gradients (59 atoms, 98 k-points, spin-polarised): 6.5 min on 16 vCPUs (AMD EPYC).", "r²SCAN single point (59 atoms, 98 k-points, spin-polarised): 8.7 min on 16 vCPUs (AMD EPYC).", "Together these used 4.0 vCPU-hours."]}}